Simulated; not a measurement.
{"formula": "K2BaPuBr8", "space_group": "P2/m", "property": "Bader charges", "method": {"name": "r²SCAN+U (U = 1 eV on Pu), with Bader's analysis of the density", "program": "our DFT code", "known_error": "In our tests on over 100 crystals, our DFT code's and VASP's mean charges of an element differed by 0.01 e in the median, and by about 0.3 e at most, in perchlorates, where our DFT code's match a calculation with all the electrons."}, "notes": ["Sites are numbered by element in the order of the structure's list, and are given only where an element's atoms differ by 0.05 e or more.", "A Bader charge is not an oxidation state: in a salt it's usually smaller, and in an alloy it also counts how the atoms share the space.", "Our own script averages the atoms' charges, and gives any maximum of the density on a bond between two like atoms of a non-metal or metalloid to those atoms.", "The values leave out spin–orbit coupling.", "The remaining notes are on the crystal's structure and ground state.", "r²SCAN+U can choose the wrong magnetic order, or give one to a crystal that really has none."], "caution": "The crystal's structure or ground state is in some doubt; see the notes after the results.", "structure": {"cell": {"a": 6.609, "b": 9.663, "c": 7.644, "beta": 94.5}, "sites": [["K", "2i", 0, 0.2506, 0], ["Ba", "1g", 0.5, 0, 0.5], ["Pu", "1h", 0.5, 0.5, 0.5], ["Br", "2m", 0.0977, 0, 0.2586], ["Br", "2n", 0.1447, 0.5, 0.2877], ["Br", "4o", 0.369, 0.2867, 0.7101]], "relaxed_in": "r²SCAN+U (U = 1 eV on Pu)", "starting_structure": "a calculated one from the Alexandria database"}, "values": {"mean_charges_e": {"K": 0.86, "Ba": 1.6, "Pu": 2.13, "Br": -0.68}, "charges_of_unlike_sites_e": {"Br1": -0.81, "Br2": -0.62, "Br3": -0.65}, "mean_basin_volumes_Å3": {"K": 23.0, "Ba": 29.8, "Pu": 19.4, "Br": 44.0}}, "ground_state": {"method": "r²SCAN+U", "program": "our DFT code", "energy_above_hull_meV_per_atom": 83, "magnetic_order": "ferromagnetic", "kind_of_order_is_decided_in_this_method": false}, "notes_on_the_results": {"notes": ["The basins leave out 8% of the cell, where the density is under 0.001 electrons per bohr³.", "The remaining notes are on the crystal's structure and ground state.", "The ground state's moments on plutonium are the spins alone, without the orbital moments that spin–orbit coupling brings. The real moments on plutonium, and their order, may be quite different, or they may vanish.", "The magnetic order is undecided, since the lowest states are too close to rank with confidence."]}, "run_times": {"this_property": ["Our DFT code, r²SCAN+U single point with Bader charges (12 atoms, 80 k-points, spin-polarised): 53 s on 16 vCPUs (Intel Xeon)."]}}